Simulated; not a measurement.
{"series": "the O 1s line of O that is bonded to one Ga and one Si at an interface, from that of the amorphous SiO₂ there, by the stack", "what_changes": "the stack, and the atom's own place and strain", "about": "These values are gathered from the members' own records, and the series may have further members that aren't given here. A pair of members is compared in the methods that have both. The methods disagree on it if two put it in opposite orders, each by more than any stated margin, and it's otherwise too close to tell if one is within that margin. Signs are counted likewise. A percentage is null where the mean size is within the margin. Agreement between methods doesn't show that they're right.", "quantities": [{"quantity": "its shift, in eV", "methods_and_checks": [{"for": ["O168 in a stack of SiO₂ on the polar faces of GaN, 1.5 Å into the amorphous SiO₂ from interface 2", "O206 in a stack of SiO₂ on GaN(1-100), 0.7 Å into the amorphous SiO₂ from interface 2"], "about": "XPS binding energies by ΔSCF in VASP 6.6.1, with plane waves to 420 eV and PAW potentials, in the screened hybrid HSE06, the meta-GGA r²SCAN and the GGA PBEsol, each self-consistent. A binding energy is the total energy with one core electron taken from one atom, less the ground state's, with the atoms held. The valence electrons relax about the hole. The hole is spherical and has no spin, and the other core electrons are frozen, so there are no multiplets, spin–orbit splittings, satellites or widths. The structures were relaxed beforehand in our DFT code's HSE06. The runs have the one k-point (¼, ¼, ¼). The electron leaves the cell, and the hole's periodic images are removed by this study's own solution of Komsa and Pasquarello's model, with the layers' calculated optical permittivities. That leaves a lone hole at its nearest interface, with the thick layer on each side going on for ever, and with any layer of under 8.5 Å between them as it is. No layer has free carriers. Each binding energy is calculated as a difference from the same line in a gas, and put on an absolute scale by the measured O 1s at 539.9 eV in H₂O (as given in Huang, J. Chem. Theory Comput., 20, 7990, 2024). A shift uses no measured value. The valence edge of GaN is its bulk's, at the layer's middle in the clean stack, in each functional's own bands, and a crystal's includes spin–orbit coupling. Its distance from this cell's last filled level is our DFT code's, with r²SCAN's for PBEsol. A measurement from the Fermi level is higher by that level's height over the edge. Against measurements, this study's HSE06 values (r²SCAN's at metals) were off on average by 0.32 eV (28.4%) in 55 shifts of atoms at interfaces or defects (with the right sign in 50 of the 51 of 0.3 eV or more), 0.33 eV (12.1%) in 16 shifts between layers (with the right sign in 16 of the 16 of 0.3 eV or more) and 0.42 eV (42% of a typical shift of 1 eV) in 38 lines counted from another element's or from a metal's Fermi level. Our marks are 25% with nine right signs in ten for each of the first two groups, and 0.5 eV for the third. By those, the first misses. Without GeO₂'s values, whose miss led us to change Ge's PAW file, the first group was 0.29 eV (26.6%) off, and the first misses. 49 more measured values have no calculated one. A measured peak's assignment to a bonding is itself often inferred, and some were measured on another shell, as Ga's and Ge's 3d. Of the shifts in the first two groups, O's 12 were 0.50 eV (32.1%) off. As a test of the frozen core, HSE06's shifts between gas molecules were set against all-electron ΔSCF in PySCF: O 1s was, on average over 15 shifts, 0.02 eV (1%) off. Each value is one atom's, in one small model, and atoms of one bonding differ by a few tenths of an eV in a glass. The core is frozen but for the hole."}, {"for": ["O261 in a stack of SiO₂ on the polar faces of Al₀.₂₅Ga₀.₇₅N, 1.0 Å into the amorphous SiO₂ from interface 1"], "about": "XPS binding energies by ΔSCF in VASP 6.6.1, with plane waves to 420 eV and PAW potentials, in the screened hybrid HSE06, the meta-GGA r²SCAN and the GGA PBEsol, each self-consistent. A binding energy is the total energy with one core electron taken from one atom, less the ground state's, with the atoms held. The valence electrons relax about the hole. The hole is spherical and has no spin, and the other core electrons are frozen, so there are no multiplets, spin–orbit splittings, satellites or widths. The structures were relaxed beforehand in our DFT code's HSE06. The runs have the one k-point (¼, ¼, ¼). The electron leaves the cell, and the hole's periodic images are removed by this study's own solution of Komsa and Pasquarello's model, with the layers' calculated optical permittivities. That leaves a lone hole at its nearest interface, with the thick layer on each side going on for ever, and with any layer of under 8.5 Å between them as it is. No layer has free carriers. Each binding energy is calculated as a difference from the same line in a gas, and put on an absolute scale by the measured O 1s at 539.9 eV in H₂O (as given in Huang, J. Chem. Theory Comput., 20, 7990, 2024). A shift uses no measured value. The valence edge of Al₀.₂₅Ga₀.₇₅N is its bulk's, at the layer's middle in the clean stack, in each functional's own bands, and a crystal's includes spin–orbit coupling. Its distance from this cell's last filled level is our DFT code's, with r²SCAN's for PBEsol. A measurement from the Fermi level is higher by that level's height over the edge. Against measurements, this study's HSE06 values (r²SCAN's at metals) were off on average by 0.32 eV (28.4%) in 55 shifts of atoms at interfaces or defects (with the right sign in 50 of the 51 of 0.3 eV or more), 0.33 eV (12.1%) in 16 shifts between layers (with the right sign in 16 of the 16 of 0.3 eV or more) and 0.42 eV (42% of a typical shift of 1 eV) in 38 lines counted from another element's or from a metal's Fermi level. Our marks are 25% with nine right signs in ten for each of the first two groups, and 0.5 eV for the third. By those, the first misses. Without GeO₂'s values, whose miss led us to change Ge's PAW file, the first group was 0.29 eV (26.6%) off, and the first misses. 49 more measured values have no calculated one. A measured peak's assignment to a bonding is itself often inferred, and some were measured on another shell, as Ga's and Ge's 3d. Of the shifts in the first two groups, O's 12 were 0.50 eV (32.1%) off. As a test of the frozen core, HSE06's shifts between gas molecules were set against all-electron ΔSCF in PySCF: O 1s was, on average over 15 shifts, 0.02 eV (1%) off. Each value is one atom's, in one small model, and atoms of one bonding differ by a few tenths of an eV in a glass. The core is frozen but for the hole."}], "members": [{"member": "O168 in a stack of SiO₂ on the polar faces of GaN, 1.5 Å into the amorphous SiO₂ from interface 2", "HSE06": -1.24, "r²SCAN": -1.25, "PBEsol": -1.16}, {"member": "O206 in a stack of SiO₂ on GaN(1-100), 0.7 Å into the amorphous SiO₂ from interface 2", "HSE06": -1.38, "r²SCAN": -1.39, "PBEsol": -1.38}, {"member": "O261 in a stack of SiO₂ on the polar faces of Al₀.₂₅Ga₀.₇₅N, 1.0 Å into the amorphous SiO₂ from interface 1", "HSE06": -1.55, "r²SCAN": -1.55, "PBEsol": -1.51}], "agreement": {"margin": 0.1, "all methods": {"on_each_member's_sign": {"agree": 3, "disagree": 0}, "on_each_pair's_order": {"agree": 3, "disagree": 0}}, "r²SCAN against HSE06": {"on_each_member's_sign": {"agree": 3, "disagree": 0}, "on_each_pair's_order": {"agree": 3, "disagree": 0}, "mean_difference": -0.00667, "mean_absolute_difference_as_percent_of_the_mean_size": 0.5, "mean_absolute_difference_in_changes_between_members_as_percent_of_their_mean_size": 3.2}, "PBEsol against HSE06": {"on_each_member's_sign": {"agree": 3, "disagree": 0}, "on_each_pair's_order": {"agree": 3, "disagree": 0}, "mean_difference": 0.04, "mean_absolute_difference_as_percent_of_the_mean_size": 2.9, "mean_absolute_difference_in_changes_between_members_as_percent_of_their_mean_size": 25.8}}}]}